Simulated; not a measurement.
{"formula": "CaLa3Pd8", "space_group": "R3m", "property": "orbital make-up of the electronic states", "method": {"name": "r²SCAN, with Löwdin's projections of the states", "program": "our DFT code", "known_error": "In our tests on 61 crystals, our DFT code and VASP agreed within 0.05 eV on a centre and 1 point on a share nine times in ten, but another choice of orbitals often changes a share by 10 to 60% of itself, and typically moves a centre by 0.1 eV, or by 0.3 for an early metal's d and 0.7 for a metal's p."}, "notes": ["Our DFT code projects the states on free atoms' orbitals, made orthogonal by Löwdin's method, and our own script averages over energy, so counts and shares are approximate.", "A shell's centre is the mean energy of the middle 80% of its filled states, over all its element's atoms, and its marks are the means around their 10% and 90% points. Its count includes its share of the bonds, so a formally empty shell has one too.", "Energies are from the Fermi level, and states are counted down to −12 eV, or −17 for La 5d. A shell may have gaps between its marks, so its centre is a mean and needn't be a level. Weight in a distant band can pull a mark far out, and the centre too.", "Densities of states are of both spins, and are converged to about 5%, except beside narrow peaks and in dips. Those at the Fermi level are averaged over about 0.1 eV, so beside a steep edge they take in its tail.", "The rest of the states lies in shells that aren't named, such as most elements' outer s, or in no orbital, as between the atoms. Most metals' empty p shells aren't projected on, so their neighbours' counts and shares take in part of that weight.", "The empty d shell of Ca is projected on for the shares, and not for the counts.", "The d shells of Ca and La are wide enough to take in part of the neighbours' states, so their weight in the filled states and at the Fermi level can be too high.", "The f shell of La is empty in the free atom, so its count is mixed in from other states, and its weight in the filled states and at the Fermi level depends much on the projection."], "structure": {"cell": {"a": 5.508, "c": 27}, "sites": [["Ca", "3a", 0, 0, 0], ["La", "3a", 0, 0, 0.1236], ["La", "3a", 0, 0, 0.5024], ["La", "3a", 0, 0, 0.6292], ["Pd", "3a", 0, 0, 0.3142], ["Pd", "3a", 0, 0, 0.8138], ["Pd", "9b", 0.1662, 0.8338, 0.397], ["Pd", "9b", 0.1666, 0.8334, 0.8974]], "relaxed_in": "r²SCAN", "starting_structure": "a calculated one from the Alexandria database"}, "values": {"filled_shells": {"La 5d": {"electrons_per_atom": 2.2, "centre_eV": -2.75, "lower_mark_eV": -4.6, "upper_mark_eV": -0.3}, "La 4f": {"electrons_per_atom": 0.2, "centre_eV": -2.42, "lower_mark_eV": -4.2, "upper_mark_eV": -0.4}, "Pd 4d": {"electrons_per_atom": 9.3, "centre_eV": -3.06, "lower_mark_eV": -4.5, "upper_mark_eV": -1.5}}, "states_at_the_fermi_level_per_eV_per_atom": 0.45, "mean_states_per_eV_per_atom_in_ranges_from_the_fermi_level": {"−1.5 to 0 eV": 0.53, "−0.3 to 0 eV": 0.6, "0 to 0.3 eV": 0.31, "0 to 1.5 eV": 0.82}, "shares_at_the_fermi_level_percent": {"La 5d": 29, "Pd 4d": 28, "Ca 3d": 3, "La 4f": 3, "the rest": 36}, "states_at_the_fermi_level_per_eV_per_atom_of_its_element": {"Ca 3d": 0.18, "La 5d": 0.52, "La 4f": 0.055, "Pd 4d": 0.19}}, "ground_state": {"method": "r²SCAN", "program": "our DFT code", "energy_above_hull_meV_per_atom": 25, "magnetic_order": "none"}, "notes_on_the_results": {"notes": ["Within 1.5 eV of the Fermi level the density of states, per eV and atom and averaged over about 0.1 eV, is highest (1.27) at +1.40 eV. Within 1.5 eV of the Fermi level it is lowest (0.28) at +0.20 eV."]}, "run_times": {"this_property": ["Our DFT code, r²SCAN single point with density of states, 2 runs (12 atoms, 8×8×8 k-mesh, 14×14×14 k-mesh for the density of states): 82 to 86 s each on 16 vCPUs (AMD EPYC).", "Of these, the runs added for the analysis of the shells (methods run: r²SCAN) used 23 vCPU-minutes.", "Of these, the runs added for the analysis of the Fermi level (methods run: r²SCAN) used 22 vCPU-minutes.", "A calculation may also rest on runs that weren't added for it."]}}